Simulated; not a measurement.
{"formula": "PrOs4As12", "space_group": "Im-3", "property": "relaxed structure and formation energy", "method": {"name": "r²SCAN", "program": "our DFT code", "known_error": "On compounds of trivalent lanthanides with 4f in the core in our tests, it missed measured volumes by 1.5% and five formation enthalpies by 0.1 eV per atom on average. Its competing phases and elements may have used any of our builds. Put on one zero, their energies agreed within 0.13 meV per atom in nine of ten, but about one magnetic run in fifty ended in another state."}, "notes": ["A learned potential took the relaxation's first steps, and DFT finished it. No distortion of lower symmetry was looked for, except any that an order of spins or orbitals brings, so the crystal may be unstable against one.", "The values with spin–orbit coupling rest on a further run, with no atom moved. All the others leave it out. The coupling's change in the states at the Fermi level is from a coarse mesh of k-points, which in our tests left it up to 0.06 per eV per atom off.", "The hull is built from a list of measured and predicted phases of these elements, in the same method. Most of those were relaxed by a learned potential and then loosely by DFT, which in a few left the potential's cell as it was.", "The states at the Fermi level are averaged over about 0.1 eV.", "The formation energy is relative to double hcp Pr, hcp Os and black As (not its usual form).", "Our list of phases has no other structure of this formula, so none was compared.", "Pr is calculated as trivalent, with its 4f electrons held in the core, so their moment and levels are left out. Its PAW file is pslibrary's, regenerated with an added f projector that was set by agreement with VASP.", "Holding 4f in the core leaves false steps in formation energy from one lanthanide to the next. The energy above the hull mostly cancels these steps. A frozen 4f shell overstates the lanthanides' contraction.", "Its values with spin–orbit coupling are our DFT code's without it, plus the changes that VASP finds in r²SCAN, since our DFT code can't add it with our PAW files that hold 4f electrons in the core."], "values": {"formation_energy_eV_per_atom": -0.41, "energy_above_hull_meV_per_atom": 0, "band_gap_eV": 0.0, "states_at_fermi_level_per_eV_per_atom": 0.5, "unenhanced_sommerfeld_coefficient_mJ_per_K2_per_mol_of_atoms": 1.18, "density_g_per_cm3": 9.5, "volume_Å3_per_atom": 18.52, "magnetic_order_without_4f_moments": "none", "formation_energy_with_spin_orbit_eV_per_atom": -0.409, "band_gap_with_spin_orbit_eV": 0.0, "states_at_fermi_level_with_spin_orbit_per_eV_per_atom": 0.59, "dimensions_of_bonding": 3, "is_polar": false, "nearest_neighbours_Å": {"Os–As": 2.46, "Pr–As": 3.25}, "neighbours": {"Pr": "12 As at 3.25 Å [distorted PrAs₁₂ icosahedron]", "Os": "6 As at 2.46 Å [OsAs₆ octahedron, angles 83 to 97°]", "As": "2 Os at 2.46 Å, 2 As at 2.55 and 2.60 Å and 1 Pr at 3.25 Å"}, "shortest_distances_of_other_pairs_Å": {"Pr–Os": 3.71}, "lowest_mixture_of_other_formulas": [{"formula": "OsAs2", "space_group": "Pnnm", "share_of_atoms": 0.706, "formation_energy_eV_per_atom": -0.282, "structure_is_from": "the Materials Project"}, {"formula": "As", "share_of_atoms": 0.176}, {"formula": "PrAs", "space_group": "Fm-3m", "share_of_atoms": 0.118, "formation_energy_eV_per_atom": -1.77, "structure_is_from": "the Materials Project"}], "energy_above_that_mixture_meV_per_atom": -3}, "measured": ["Measured: Sommerfeld coefficient 59 mJ/(K²·mol of atoms) (filled skutterudite, single crystal, approximate, in antiferromagnetic phase below about 1.3 K; much smaller above 10 K, specific heat fit).", "Measured: band gap 0 eV (filled skutterudite, a metal, no gap)."], "structure": {"cell": {"a": 8.572}, "sites": [["Pr", "2a", 0, 0, 0], ["Os", "8c", 0.25, 0.25, 0.25], ["As", "24g", 0, 0.149, 0.3486]], "relaxed_in": "r²SCAN", "before_relaxation": {"source": "a calculated one from the Open Quantum Materials Database", "space_group": "Im-3", "cell": {"a": 8.619}, "sites": [["Pr", "2a", 0, 0, 0], ["Os", "8c", 0.25, 0.25, 0.25], ["As", "24g", 0, 0.1497, 0.3481]]}}, "notes_on_the_results": {"notes": ["Through its 12 As, Pr shares faces with 8 Os. Through its 6 As, Os shares faces with 2 Pr, and corners with 6 Os (Os–As–Os 121°).", "The relaxed crystal is itself among the listed phases, one built by analogy with a form of NdOs₄As₁₂.", "No moments survive from a start with parallel spins."]}, "run_times": {"relaxation_and_ground_state": ["The learned potential PET-OMat, first guess at the structure, which DFT may not use (17 atoms): 10 s on 4 vCPUs (AMD EPYC).", "Our DFT code, r²SCAN single point, 4 runs (17 atoms): from 10 s (5×5×5 k-mesh, light settings) to 21 s (256 k-points) on 4 vCPUs (AMD EPYC), summing to 62 s.", "Our DFT code, r²SCAN relaxation (17 atoms, 5×5×5 k-mesh, 5 steps): 8 s on 16 vCPUs (AMD EPYC).", "Our DFT code, r²SCAN single point with band energies (17 atoms, 6×6×6 k-mesh, bands at 59 k-points): 15 s on 16 vCPUs (AMD EPYC)."]}}